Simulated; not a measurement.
{"formula": "In5As3S3", "space_group": "Pmm2", "property": "surface energy and band edges", "of": {"face": "(0 1 1)", "terminations": ["half a plane of In, with AsS at 0.33 Å and 2 In at 1.71 Å beneath it as cut", "half a plane of In, with AsS at 1.45 Å beneath it as cut"]}, "method": {"name": "r²SCAN+rVV10 on a slab", "program": "dft"}, "notes": ["The cut leaves half of one plane on each side, and a face that ends in a whole plane can have very different values.", "The cut breaks 5.2 In–As (2.60 to 2.63 Å) and 1.7 In–S (2.50 Å) bonds per nm², for the two new faces together.", "The slab's two sides differ, so its energy and stress are their means, and any pair of numbers is in the order of the terminations.", "The slab is bare and stoichiometric. A learned potential (PET-OMat) chose its cut."], "caution": "Some of these results are doubtful; see the notes after them.", "structure": {"cell": {"a": 4.167, "b": 12.451, "c": 5.933}, "sites": [["In", "1a", 0, 0, 0], ["In", "2g", 0, 0.3485, 0.0274], ["In", "2h", 0.5, 0.1768, 0.5052], ["As", "1c", 0.5, 0, 0.2634], ["As", "2g", 0, 0.1779, 0.7669], ["S", "1b", 0, 0.5, 0.7775], ["S", "2h", 0.5, 0.3461, 0.2776]], "relaxed_in": "r²SCAN+rVV10", "starting_structure": "a calculated one, made by putting other elements into a structure from the Materials Project or the Crystallography Open Database and relaxing it with the learned potential PET-OMat", "slab": {"atoms": 66, "thickness_A": 16.1, "surface_cell": {"a": 8.33, "b": 13.79, "gamma": 90.0}}}, "values": {"mean_surface_energy_J_per_m2": null, "ionisation_energy_eV": null, "electron_affinity_eV": null}, "ground_state": {"method": "r²SCAN+rVV10", "program": "dft", "energy_above_hull_meV_per_atom": 55, "magnetic_order": "none"}, "notes_on_the_results": {"notes": ["As cut, the slab seems to have an electric field inside, from a polar cut or from charge that passes between its sides, and it wasn't relaxed. Another termination of this face needn't have one. Such a field tilts a slab's levels, and makes its energy depend on its thickness. So its figures are unreliable, and none is given as a value.", "The remaining notes are on the crystal's structure and ground state.", "At its size, the gap in r²SCAN+rVV10 is typically 20 to 40% too narrow, by our tests, and can be under half the real one."], "on_the_method": {"known_error": "None applies, since it gives no value."}}, "run_times": {"this_property": ["The learned potential PET-OMat, first guess at the structure, which DFT may not use (11 atoms): 7 s on 4 vCPUs (Intel Xeon).", "The learned potential PET-OMat, screening and relaxations of candidate slabs, 5 runs (at most 128 atoms): from 42 s (1 face) to 7.1 min (13 faces) on 16 vCPUs, summing to 13 min.", "r²SCAN+rVV10 single point, 25 runs: from 16 s (22 atoms, 35 k-points, cell with vacuum) to 4.5 min (55 atoms, 50 k-points, cell with vacuum) on 16 vCPUs (AMD EPYC), summing to 43 min.", "r²SCAN+rVV10 single point, 2 runs (11 atoms): 11 s (12 k-points, cell with vacuum) and 25 s (135 k-points) on 4 vCPUs (AMD EPYC).", "r²SCAN+rVV10 single point, 4 runs: from 11 s (11 atoms, 105 k-points) to 45 s (22 atoms, 81 k-points) on 4 vCPUs, summing to 1.9 min.", "r²SCAN+rVV10 relaxation in a fixed cell (11 atoms, 24 k-points, cell with vacuum, 6 steps): 31 s on 4 vCPUs (AMD EPYC).", "r²SCAN+rVV10 relaxation in a fixed cell, 3 runs (cell with vacuum): from 29 s (22 atoms, 24 k-points, 5 steps) to 4.4 min (110 atoms, 4 k-points, 9 steps) on 16 vCPUs (AMD EPYC), summing to 6.3 min.", "r²SCAN+rVV10 single point with band energies, 2 runs (cell with vacuum): 36 s (22 atoms, 35 k-points, bands at 33 k-points) and 6.4 min (110 atoms, 9 k-points, bands at 12 k-points) on 16 vCPUs (AMD EPYC).", "r²SCAN+rVV10 single point with band energies (11 atoms, 64 k-points, bands at 1 k-point): 14 s on 4 vCPUs (AMD EPYC).", "HSE06 single point with band energies (11 atoms, 64 k-points, bands at 1 k-point): 29 s on 16 vCPUs (AMD EPYC).", "HSE06 single point, 2 runs (cell with vacuum): 20 s (11 atoms, 12 k-points) and 6.4 min (66 atoms, 4 k-points) on 16 vCPUs (AMD EPYC).", "Together these used 21 vCPU-hours.", "These runs were for 9 cuts of its faces together."]}}